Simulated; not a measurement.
{"formula": "La6Sn2AsSe3", "space_group": "C2/m", "property": "electric field gradients and quadrupole couplings", "method": {"name": "r²SCAN+rVV10", "program": "dft", "known_error": "In our tests on 74 crystals, 83 quadrupole couplings of various elements lay typically 10% from the measured ones, and within 25% four times in five, though small ones can be far off."}, "notes": ["The gradients are for atoms at rest. Vzz is the tensor's principal value of largest size. A coupling is the size of eQVzz/h, for the isotope's tabulated quadrupole moment Q (Stone, IAEA, INDC(NDS)-0833, 2021). A site's number counts its element's sites in the structure's order.", "Spin–orbit coupling is left out, which can move the gradients at and beside Sn. In our tests it moved some heavy elements' by next to nothing, and Bi's in Bi₂Se₃ by over half."], "caution": "Some of these results are doubtful; see the notes after them.", "structure": {"cell": {"a": 19.324, "b": 4.45, "c": 8.863, "beta": 102.75}, "sites": [["La", "4i", 0.164, 0, 0.0774], ["La", "4i", 0.1646, 0, 0.5864], ["La", "4i", 0.5005, 0, 0.7581], ["Sn", "4i", 0.3339, 0, 0.6688], ["As", "2a", 0, 0, 0], ["Se", "2c", 0, 0, 0.5], ["Se", "4i", 0.3339, 0, 0.166]], "relaxed_in": "r²SCAN+rVV10", "starting_structure": "a guess, made by putting other elements into a known structure and scaling its cell"}, "values": {"sites": {"La1": {"Vzz_1e21_V_per_m2": 3.93, "asymmetry": 0.45, "isotope": "139La", "quadrupole_coupling_size_MHz": 19.6, "highest_NQR_line_MHz": 4.1}, "La2": {"Vzz_1e21_V_per_m2": 1.41, "asymmetry": 0.31, "isotope": "139La", "quadrupole_coupling_size_MHz": 7.04, "highest_NQR_line_MHz": 1.49}, "La3": {"Vzz_1e21_V_per_m2": -3.77, "asymmetry": 0.22, "isotope": "139La", "quadrupole_coupling_size_MHz": 18.8, "highest_NQR_line_MHz": 4.0}, "Sn": {"Vzz_1e21_V_per_m2": null}, "As": {"Vzz_1e21_V_per_m2": 1.92, "asymmetry": 0.6, "Vzz_axis": "at 55° to its shortest bond (to La)", "isotope": "75As", "quadrupole_coupling_size_MHz": 14.4, "highest_NQR_line_MHz": 7.64}, "Se1": {"Vzz_1e21_V_per_m2": -3.66, "asymmetry": 0.17}, "Se2": {"Vzz_1e21_V_per_m2": -2.92, "asymmetry": 0.16}}}, "ground_state": {"method": "r²SCAN+rVV10", "program": "dft", "energy_above_hull_meV_per_atom": 30, "magnetic_order": "none"}, "notes_on_the_results": {"notes": ["In 10²¹ V/m², Vzz comes out as −0.58 (asymmetry 0.04) at Sn. That isn't given as a value, since it changes much with the k-points.", "By Löwdin's projections, As's p orbital along the axis of Vzz holds 1.32 electrons, and the two across it 1.32 each on average. These counts move charge from anions to cations, so they compare only between sites with like neighbours, and to about 0.03 electron. In our tests an imbalance of under 0.2 electron followed the gradient poorly.", "At La1, La2, La3, Se1 and Se2, a coarser mesh of k-points may change the gradient by up to a quarter, or by 0.04 × 10²¹ V/m² where it is small."]}, "run_times": {"this_property": ["r²SCAN+rVV10 single point with electric field gradients, 2 runs (12 atoms): 24 s (270 k-points) and 29 s (588 k-points) on 16 vCPUs (AMD EPYC).", "r²SCAN+rVV10 single point (12 atoms, 270 k-points): 39 s on 16 vCPUs (AMD EPYC).", "Together these used 25 vCPU-minutes."]}}